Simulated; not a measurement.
{"formula": "FeRh5Al4", "space_group": "P4/mmm", "property": "optical response and colour of a metal", "method": {"name": "r²SCAN", "program": "dft", "known_error": "In our tests on 21 metals, its reflectance near 633 nm missed the measured one by 4 percentage points in the median, but by 19 to 28 in copper, TiN and AuAl₂, and in an earlier test by 38 in VN."}, "notes": ["The spectrum is that of independent particles, without local fields or spin–orbit coupling. The free electrons' damping isn't calculated, but taken as 0.1 eV. The transitions between bands are smeared by 0.1 eV, and their lifetimes, which would smooth peaks and dips, are left out.", "A reflectance is a flat surface's at normal incidence, and the colour is that of its mirror reflection in daylight. They and ε are means over polarisations. The film is free-standing and has that mean ε, and the sunlight is AM1.5G. The sphere is far smaller than the wavelength, and a value for a range is a mean over photon energy.", "These are the figures of the magnetic order that is given, and can change much with that order. The plasma energy and colour can be far off if the moments are false.", "The lowest plasmon is taken as the first energy at which ε₁ rises through zero with an ε₂ under 2, or under 5 if that zero is sharp. The strongest peak of energy loss can lie far higher. Over 8 eV ε₁ often grazes zero, so the plasmon can be many eV wide, and another zero could have counted. Its energy hasn't been tested against measurement.", "The remaining notes are on the crystal's structure and ground state.", "r²SCAN puts the magnetic metals Cr, Fe and Co too low in energy beside many of their compounds, so one that has been made can seem unstable, most of all where that element is among its competing phases.", "r²SCAN can give a metal moments that are too large, or that the real one lacks, and can choose the wrong order."], "structure": {"cell": {"a": 2.976, "c": 14.947}, "sites": [["Fe", "1a", 0, 0, 0], ["Rh", "1d", 0.5, 0.5, 0.5], ["Rh", "2h", 0.5, 0.5, 0.102], ["Rh", "2h", 0.5, 0.5, 0.3013], ["Al", "2g", 0, 0, 0.1997], ["Al", "2g", 0, 0, 0.4]], "relaxed_in": "r²SCAN", "starting_structure": "a calculated one from the Alexandria database"}, "values": {"unscreened_plasma_energy_of_free_electrons_eV": 4.01, "least_unscreened_plasma_energy_over_polarisations_eV": 3.45, "polarisation_of_plasmon_and_onset": "across c", "lowest_plasmon_eV": 19.66, "interband_onset_eV": null, "reflectance_percent": {"450 nm": 50, "550 nm": 48, "633 nm": 49, "650 nm": 50}, "permittivity_at_633_nm": {"ε1": 4.2, "ε2": 18}, "interband_ε2": {"0.5 eV": 27, "0.75 eV": 25, "1 eV": 27, "1.25 eV": 22, "1.5 eV": 20, "2 eV": 18, "3 eV": 16, "5 eV": 5.3}, "colour_CIELAB": {"L*": 75, "a*": 1, "b*": -2, "C*": 2}, "sunlight_absorbed_by_an_opaque_piece_percent": 47, "daylight_through_a_10_nm_film_percent": 25, "width_of_hyperbolic_range_eV": 0.0, "absorption_of_a_small_sphere_in_water_um2_per_um3": {"400 to 700 nm": 13, "700 to 1350 nm": 5.7}, "mean_interband_ε2_from_800_to_2500_nm": 24}, "ground_state": {"method": "r²SCAN", "program": "dft", "energy_above_hull_meV_per_atom": 10, "magnetic_order": "ferromagnetic"}, "notes_on_the_results": {"notes": ["The free electrons' plasma energy is 4.01 eV (4.3 across c and 3.4 along c). The plasmon is given for light polarised across c, where the crystal conducts best. That polarisation's ε₁ first rises through zero at 0.93 eV, but with an ε₂ of 26 that is too damped to count as a plasmon. The lowest zero that is sharp, or has little loss, is the plasmon at 19.66 eV.", "Up to 8 eV, the mean ε₂ of the transitions between bands has a local peak of 7.5 at 6.4 eV. For light polarised across c, the ε₂ of the transitions between bands is already over 1 at 0.3 eV, the lowest energy that is looked at, so no onset is given. A clear window, in which it stays under 1 just above the plasmon, is looked for only where the plasmon lies under 5 eV.", "At 633 nm, depending on the polarisation, it reflects 50% across c and 47% along c, a contrast of 3 points.", "Between 0.5 and 5 eV, a small sphere of it in water absorbs with its most prominent peak at 4.79 eV, where its cross-section for each volume is 73 μm² per μm³ and ε is −1.1 + 5.7i for the polarisation that absorbs most. The sphere's plasmon needs ε₁ near −3.5 and a small ε₂.", "From 2.90 eV to 3.64 eV, ε₁ is negative for one polarisation and positive for another, and that is the widest of several such stretches. But to count as hyperbolic it has to be larger in size than ε₂ in both, and no such range is 0.05 eV wide. Within that stretch it comes nearest at 3.01 eV, where ε is −0.95 + 17i across c and 0.77 + 15i along c."]}, "run_times": {"this_property": ["r²SCAN single point with independent-particle optics (10 atoms, 676 k-points, 338-point k-mesh for the optics, 133 bands, k·p interpolation between the k-points, spin-polarised): 3.0 min on 4 vCPUs (AMD EPYC)."]}}